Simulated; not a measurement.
{"formula": "Sr2Al7", "space_group": "P-3m1", "property": "orbital make-up of the electronic states", "method": {"name": "r²SCAN, with Löwdin's projections of the states", "program": "our DFT code", "known_error": "In our tests on 61 crystals, our DFT code and VASP agreed within 0.05 eV on a centre and 1 point on a share nine times in ten, but another choice of orbitals often changes a share by 10 to 60% of itself, and typically moves a centre by 0.1 eV, or by 0.3 for an early metal's d and 0.7 for a metal's p."}, "notes": ["Our DFT code projects the states on free atoms' orbitals, made orthogonal by Löwdin's method, and our own script averages over energy, so counts and shares are approximate.", "A shell's centre is the mean energy of the middle 80% of its filled states, over all its element's atoms, and its marks are the means around their 10% and 90% points. Its count includes its share of the bonds, so a formally empty shell has one too.", "Energies are from the Fermi level, and states are counted down to −17 eV. A shell may have gaps between its marks, so its centre is a mean and needn't be a level. Weight in a distant band can pull a mark far out, and the centre too.", "Densities of states are of both spins, and are converged to about 5%, except beside narrow peaks and in dips. Those at the Fermi level are averaged over about 0.1 eV, so beside a steep edge they take in its tail.", "The rest of the states lies in shells that aren't named, such as most elements' outer s, or in no orbital, as between the atoms. Most metals' empty p shells aren't projected on, so their neighbours' counts and shares take in part of that weight.", "The empty d shell of Sr is projected on for the shares, and not for the counts.", "The d shell of Sr is wide enough to take in part of the neighbours' states, so its weight at the Fermi level can be too high."], "structure": {"cell": {"a": 6.033, "c": 6.25}, "sites": [["Sr", "2d", "1/3", "2/3", 0.1319], ["Al", "1a", 0, 0, 0], ["Al", "6i", 0.1745, 0.8255, 0.6577]], "relaxed_in": "r²SCAN", "starting_structure": "a calculated one from the Open Quantum Materials Database"}, "values": {"filled_shells": {"Al 3p": {"electrons_per_atom": 2.3, "centre_eV": -3.02, "lower_mark_eV": -6.9, "upper_mark_eV": -0.7}}, "states_at_the_fermi_level_per_eV_per_atom": 0.42, "mean_states_per_eV_per_atom_in_ranges_from_the_fermi_level": {"−1.5 to 0 eV": 0.4, "−0.3 to 0 eV": 0.33, "0 to 0.3 eV": 0.39, "0 to 1.5 eV": 0.43}, "shares_at_the_fermi_level_percent": {"Al 3p": 55, "Sr 4d": 26, "the rest": 19}, "states_at_the_fermi_level_per_eV_per_atom_of_its_element": {"Sr 4d": 0.5, "Al 3p": 0.3}}, "ground_state": {"method": "r²SCAN", "program": "our DFT code", "energy_above_hull_meV_per_atom": 74, "magnetic_order": "none"}, "notes_on_the_results": {"notes": ["Within 1.5 eV of the Fermi level the density of states, per eV and atom and averaged over about 0.1 eV, is highest (0.57) at +1.15 eV. Within 1.5 eV of the Fermi level it is lowest (0.30) at −0.20 eV."]}, "run_times": {"this_property": ["Our DFT code, r²SCAN single point with density of states, 2 runs (9 atoms, 294 k-points, 1,859-point k-mesh for the density of states): 11 s each on 16 vCPUs (AMD EPYC).", "Of these, the runs added for the analysis of the shells (methods run: r²SCAN) used 2.9 vCPU-minutes.", "Of these, the runs added for the analysis of the Fermi level (methods run: r²SCAN) used 2.9 vCPU-minutes.", "A calculation may also rest on runs that weren't added for it."]}}